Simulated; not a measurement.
{"series": "On the (111) face of a fluorite difluoride, Al(CH₃)₃ hands one CH₃ to a metal atom, and leaves with one of the surface's halogen atoms", "what_changes": "the compound", "about": "These values are gathered from the members' own records, and the series may have further members that aren't given here. A pair of members is compared in the methods that have both. The methods disagree on it if two put it in opposite orders, each by more than any stated margin, and it's otherwise too close to tell if one is within that margin. Signs are counted likewise. A percentage is null where the mean size is within the margin. Agreement between methods doesn't show that they're right.", "quantities": [{"quantity": "the largest rise on the whole way from the reactants to the products, any desorption included, in eV", "methods_and_checks": ["A model of a step in thermal atomic layer etching. Materials and reagents are varied systematically, so this pair needn't be a known or workable etch. A star marks what is bound to the surface. Each gas is the one written molecule, though some would condense or form dimers, as those of Al and Ga do strongly. Plane-wave PAW DFT on slabs in the DFT code, with no zero-point terms. A learned potential proposed the structures, r²SCAN+rVV10 converged them, and any other method is a single point on those. This sort missed our check against the temperatures at which chlorosilanes begin to exchange Cl for F on fluoride powders, which tests only an order. Over 14 cases, the path's highest point over the free reagent in r²SCAN+rVV10 put 16 of 22 like pairs (73%) in the measured order, where the mark was 75% and chance gives 50%. No other reagent or sort of surface was tested. Si(CH₃)₄, which doesn't react, lay above SiCl₄ on 5 of the 5 fluorides that have both values, where the mark was 5 of 6. No single step's measured barrier was found. RPBE has no dispersion term, so can put a state that dispersion binds, as it does a large adsorbed molecule, far too high. The methods' agreement is therefore also counted without it. A search with twice the effort and another seed led DFT to a highest saddle or a product over 0.1 eV lower in 8 of 28 repeated cases (by up to 1.19 eV), and to another sort of outcome in 3. On bare oxides alone, it found a lower one in 4 of 7. "], "members": [{"member": "CaF₂", "note": "F* + Al(CH₃)₃ → CH₃* + AlF(CH₃)₂. Al goes to a bridging F that isn't bonded to that Ca atom. Once the gas had left, the ligand moved to another atom. The path was followed only to where the leaving halogen is still bonded to the surface, so a saddle may follow, and the rise may be larger. No saddle was found on its path. Its own record lists a doubt. It counts from the gas bound at another site.", "r²SCAN+rVV10": 2.67, "HSE06-D3(BJ)": 2.7, "rev-vdW-DF2": 2.32, "RPBE": 1.45, "ωB97M-V": 2.55}, {"member": "SrF₂", "note": "F* + Al(CH₃)₃ → CH₃* + AlF(CH₃)₂. Al goes to a bridging F that isn't bonded to that Sr atom. Once the gas had left, the ligand moved to another atom. The path was followed only to where the leaving halogen is still bonded to the surface, so a saddle may follow, and the rise may be larger. No saddle was found on its path. Its own record lists a doubt.", "r²SCAN+rVV10": 2.86, "HSE06-D3(BJ)": 2.89, "rev-vdW-DF2": 2.52, "RPBE": 1.67, "ωB97M-V": 2.75}], "agreement": {"margin": 0.03, "all methods but RPBE": {"on_each_member's_sign": {"agree": 2, "disagree": 0}, "on_each_pair's_order": {"agree": 1, "disagree": 0}}, "all methods": {"on_each_member's_sign": {"agree": 2, "disagree": 0}, "on_each_pair's_order": {"agree": 1, "disagree": 0}}, "HSE06-D3(BJ) against r²SCAN+rVV10": {"on_each_member's_sign": {"agree": 2, "disagree": 0}, "on_each_pair's_order": {"agree": 1, "disagree": 0}, "mean_difference": 0.03, "mean_absolute_difference_as_percent_of_the_mean_size": 1.1, "mean_absolute_difference_in_changes_between_members_as_percent_of_their_mean_size": 0.0}, "rev-vdW-DF2 against r²SCAN+rVV10": {"on_each_member's_sign": {"agree": 2, "disagree": 0}, "on_each_pair's_order": {"agree": 1, "disagree": 0}, "mean_difference": -0.345, "mean_absolute_difference_as_percent_of_the_mean_size": 12.5, "mean_absolute_difference_in_changes_between_members_as_percent_of_their_mean_size": 5.3}, "ωB97M-V against r²SCAN+rVV10": {"on_each_member's_sign": {"agree": 2, "disagree": 0}, "on_each_pair's_order": {"agree": 1, "disagree": 0}, "mean_difference": -0.115, "mean_absolute_difference_as_percent_of_the_mean_size": 4.2, "mean_absolute_difference_in_changes_between_members_as_percent_of_their_mean_size": 5.3}, "RPBE against r²SCAN+rVV10": {"on_each_member's_sign": {"agree": 2, "disagree": 0}, "on_each_pair's_order": {"agree": 1, "disagree": 0}, "mean_difference": -1.21, "mean_absolute_difference_as_percent_of_the_mean_size": 43.6, "mean_absolute_difference_in_changes_between_members_as_percent_of_their_mean_size": 15.8}}}, {"quantity": "the adsorption energy, in eV", "methods_and_checks": ["A model of a step in thermal atomic layer etching. Materials and reagents are varied systematically, so this pair needn't be a known or workable etch. A star marks what is bound to the surface. Each gas is the one written molecule, though some would condense or form dimers, as those of Al and Ga do strongly. Plane-wave PAW DFT on slabs in the DFT code, with no zero-point terms. A learned potential proposed the structures, r²SCAN+rVV10 converged them, and any other method is a single point on those. This sort missed our check against the temperatures at which chlorosilanes begin to exchange Cl for F on fluoride powders, which tests only an order. Over 14 cases, the path's highest point over the free reagent in r²SCAN+rVV10 put 16 of 22 like pairs (73%) in the measured order, where the mark was 75% and chance gives 50%. No other reagent or sort of surface was tested. Si(CH₃)₄, which doesn't react, lay above SiCl₄ on 5 of the 5 fluorides that have both values, where the mark was 5 of 6. No single step's measured barrier was found. RPBE has no dispersion term, so can put a state that dispersion binds, as it does a large adsorbed molecule, far too high. The methods' agreement is therefore also counted without it. A search with twice the effort and another seed led DFT to a highest saddle or a product over 0.1 eV lower in 8 of 28 repeated cases (by up to 1.19 eV), and to another sort of outcome in 3. On bare oxides alone, it found a lower one in 4 of 7. "], "members": [{"member": "CaF₂", "note": "F* + Al(CH₃)₃ → CH₃* + AlF(CH₃)₂. The gas is bound as an adduct, by its Al to the surface's F. Once the gas had left, the ligand moved to another atom. Its own record lists a doubt.", "r²SCAN+rVV10": -1.6, "HSE06-D3(BJ)": -1.66, "rev-vdW-DF2": -1.26, "RPBE": -0.29, "ωB97M-V": -1.5}, {"member": "SrF₂", "note": "F* + Al(CH₃)₃ → CH₃* + AlF(CH₃)₂. The gas is bound as an adduct, by its Al to the surface's F. Once the gas had left, the ligand moved to another atom. Its own record lists a doubt.", "r²SCAN+rVV10": -1.82, "HSE06-D3(BJ)": -1.88, "rev-vdW-DF2": -1.47, "RPBE": -0.51, "ωB97M-V": -1.73}], "agreement": {"margin": 0.03, "all methods but RPBE": {"on_each_member's_sign": {"agree": 2, "disagree": 0}, "on_each_pair's_order": {"agree": 1, "disagree": 0}}, "all methods": {"on_each_member's_sign": {"agree": 2, "disagree": 0}, "on_each_pair's_order": {"agree": 1, "disagree": 0}}, "HSE06-D3(BJ) against r²SCAN+rVV10": {"on_each_member's_sign": {"agree": 2, "disagree": 0}, "on_each_pair's_order": {"agree": 1, "disagree": 0}, "mean_difference": -0.06, "mean_absolute_difference_as_percent_of_the_mean_size": 3.5, "mean_absolute_difference_in_changes_between_members_as_percent_of_their_mean_size": 0.0}, "rev-vdW-DF2 against r²SCAN+rVV10": {"on_each_member's_sign": {"agree": 2, "disagree": 0}, "on_each_pair's_order": {"agree": 1, "disagree": 0}, "mean_difference": 0.345, "mean_absolute_difference_as_percent_of_the_mean_size": 20.2, "mean_absolute_difference_in_changes_between_members_as_percent_of_their_mean_size": 4.5}, "ωB97M-V against r²SCAN+rVV10": {"on_each_member's_sign": {"agree": 2, "disagree": 0}, "on_each_pair's_order": {"agree": 1, "disagree": 0}, "mean_difference": 0.095, "mean_absolute_difference_as_percent_of_the_mean_size": 5.6, "mean_absolute_difference_in_changes_between_members_as_percent_of_their_mean_size": 4.5}, "RPBE against r²SCAN+rVV10": {"on_each_member's_sign": {"agree": 2, "disagree": 0}, "on_each_pair's_order": {"agree": 1, "disagree": 0}, "mean_difference": 1.31, "mean_absolute_difference_as_percent_of_the_mean_size": 76.6, "mean_absolute_difference_in_changes_between_members_as_percent_of_their_mean_size": 0.0}}}, {"quantity": "the reaction energy, in eV", "methods_and_checks": ["A model of a step in thermal atomic layer etching. Materials and reagents are varied systematically, so this pair needn't be a known or workable etch. A star marks what is bound to the surface. Each gas is the one written molecule, though some would condense or form dimers, as those of Al and Ga do strongly. Plane-wave PAW DFT on slabs in the DFT code, with no zero-point terms. A learned potential proposed the structures, r²SCAN+rVV10 converged them, and any other method is a single point on those. This sort missed our check against the temperatures at which chlorosilanes begin to exchange Cl for F on fluoride powders, which tests only an order. Over 14 cases, the path's highest point over the free reagent in r²SCAN+rVV10 put 16 of 22 like pairs (73%) in the measured order, where the mark was 75% and chance gives 50%. No other reagent or sort of surface was tested. Si(CH₃)₄, which doesn't react, lay above SiCl₄ on 5 of the 5 fluorides that have both values, where the mark was 5 of 6. No single step's measured barrier was found. RPBE has no dispersion term, so can put a state that dispersion binds, as it does a large adsorbed molecule, far too high. The methods' agreement is therefore also counted without it. A search with twice the effort and another seed led DFT to a highest saddle or a product over 0.1 eV lower in 8 of 28 repeated cases (by up to 1.19 eV), and to another sort of outcome in 3. On bare oxides alone, it found a lower one in 4 of 7. "], "members": [{"member": "CaF₂", "note": "F* + Al(CH₃)₃ → CH₃* + AlF(CH₃)₂. Once the gas had left, the ligand moved to another atom. Its own record lists a doubt.", "r²SCAN+rVV10": 1.08, "HSE06-D3(BJ)": 1.04, "rev-vdW-DF2": 1.07, "RPBE": 1.16, "ωB97M-V": 1.06}, {"member": "SrF₂", "note": "F* + Al(CH₃)₃ → CH₃* + AlF(CH₃)₂. Once the gas had left, the ligand moved to another atom. Its own record lists a doubt.", "r²SCAN+rVV10": 1.03, "HSE06-D3(BJ)": 1.02, "rev-vdW-DF2": 1.05, "RPBE": 1.16, "ωB97M-V": 1.02}], "agreement": {"margin": 0.03, "all methods but RPBE": {"on_each_member's_sign": {"agree": 2, "disagree": 0}, "on_each_pair's_order": {"agree": 0, "disagree": 0, "too_close_to_tell": 1}}, "all methods": {"on_each_member's_sign": {"agree": 2, "disagree": 0}, "on_each_pair's_order": {"agree": 0, "disagree": 0, "too_close_to_tell": 1}}, "HSE06-D3(BJ) against r²SCAN+rVV10": {"on_each_member's_sign": {"agree": 2, "disagree": 0}, "on_each_pair's_order": {"agree": 0, "disagree": 0, "too_close_to_tell": 1}, "mean_difference": -0.025, "mean_absolute_difference_as_percent_of_the_mean_size": 2.4, "mean_absolute_difference_in_changes_between_members_as_percent_of_their_mean_size": 60.0}, "rev-vdW-DF2 against r²SCAN+rVV10": {"on_each_member's_sign": {"agree": 2, "disagree": 0}, "on_each_pair's_order": {"agree": 0, "disagree": 0, "too_close_to_tell": 1}, "mean_difference": 0.005, "mean_absolute_difference_as_percent_of_the_mean_size": 1.4, "mean_absolute_difference_in_changes_between_members_as_percent_of_their_mean_size": 60.0}, "ωB97M-V against r²SCAN+rVV10": {"on_each_member's_sign": {"agree": 2, "disagree": 0}, "on_each_pair's_order": {"agree": 1, "disagree": 0}, "mean_difference": -0.015, "mean_absolute_difference_as_percent_of_the_mean_size": 1.4, "mean_absolute_difference_in_changes_between_members_as_percent_of_their_mean_size": 20.0}, "RPBE against r²SCAN+rVV10": {"on_each_member's_sign": {"agree": 2, "disagree": 0}, "on_each_pair's_order": {"agree": 0, "disagree": 0, "too_close_to_tell": 1}, "mean_difference": 0.105, "mean_absolute_difference_as_percent_of_the_mean_size": 10.0, "mean_absolute_difference_in_changes_between_members_as_percent_of_their_mean_size": 100.0}}}]}